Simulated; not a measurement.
{"formula": "AgAlTe2", "space_group": "I-42d", "property": "relaxed structure and ground state", "method": {"name": "BEEF-vdW", "program": "VASP 6.6.1", "in_general": "The crystal is relaxed with density functional theory in VASP, a plane-wave PAW code, using BEEF-vdW, a nonlocal van der Waals functional that was trained on molecules, solids and surfaces, with spin. DFT starts from a learned potential's guess (PET-MAD or PET-OMat) where that lies near the starting structure, and from the starting structure too where the guess goes far. A few collinear magnetic orders are tried wherever a moment survives, and the relaxation keeps the starting symmetry unless such an order lowers it. All this is at 0 K, for perfectly ordered crystals, without zero-point energy, spin–orbit coupling or a Hubbard U. VASP gives the energies, forces and stresses, and our own optimiser moves the atoms and the cell, with the stress corrected for the finite cutoff.", "caveats": ["Spin–orbit coupling, which is left out, may narrow this gap. In our tests on 257 tellurides, pooled over methods from PBE and r²SCAN to hybrids and G₀W₀, it took 0.2 eV off the gap in the median, and up to 0.6."]}, "values": {"volume_Å3_per_atom": 32.19, "density_g_per_cm3": 5.03, "formation_energy_eV_per_atom": -0.35, "band_gap_eV": 1.09, "least_direct_gap_eV": 1.09, "magnetic_order": "none"}, "structure": {"cell": {"a": 6.491, "c": 12.226}, "sites": [["Ag", "4a", 0, 0, 0], ["Al", "4b", 0, 0, 0.5], ["Te", "8d", 0.2746, 0.25, 0.125]], "relaxed_in": "BEEF-vdW", "starting_structure": "a measured one from the Crystallography Open Database", "before_relaxation": {"space_group": "I-42d", "cell": {"a": 6.296, "c": 11.83}, "sites": [["Ag", "4a", 0, 0, 0], ["Al", "4b", 0, 0, 0.5], ["Te", "8d", 0.26, 0.25, 0.125]]}}, "measured": ["Measured at an unlisted temperature: a = 6.296 Å and c = 11.830 Å (Hahn et al., Zeitschrift für anorganische und allgemeine Chemie, 1953; COD 1509169). The relaxed volume is 9.8% larger. In the measured cell, the relaxed fractional coordinates put every atom within 0.10 Å of its measured place."], "notes_on_the_results": {"notes": ["Relaxed AgAlTe₂: space group I-42d, 8 atoms in the primitive cell, 32.19 Å³ per atom, 5.03 g/cm³", "Neighbours: Ag has 4 Te at 2.85 Å [AgTe₄ tetrahedron, angles 107 to 115°]. Al has 4 Te at 2.67 Å [AlTe₄ tetrahedron]. Te has 2 Al at 2.67 Å and 2 Ag at 2.85 Å.", "Formation energy: −0.350 eV per atom, from fcc Ag (space group Fm-3m), fcc Al (space group Fm-3m) and trigonal Te (space group P3_121).", "Magnetism: no moments survive from a start with parallel spins.", "Band gap (BEEF-vdW): 1.09 eV, direct, at Γ. Spin–orbit coupling, which is left out, may narrow this gap. In our tests on 257 tellurides, pooled over methods from PBE and r²SCAN to hybrids and G₀W₀, it took 0.2 eV off the gap in the median, and up to 0.6."]}, "run_times": {"this_calculation": ["VASP, BEEF-vdW single point, 2 runs (8 atoms): 30 s (16 k-points, spin-polarised, light settings) and 50 s (75 k-points) on 16 vCPUs.", "The learned potential PET-OMat, finite-difference Hessian to precondition DFT's relaxation, 2 runs (8 atoms): 12 to 15 s each on 4 vCPUs (AMD EPYC).", "VASP, BEEF-vdW relaxation, 2 runs (8 atoms, 3 steps): 97 s (16 k-points) and 1.9 min (75 k-points) on 16 vCPUs (Intel Xeon).", "VASP, BEEF-vdW single point with band energies (8 atoms, 32 k-points, bands at 42 k-points): 98 s on 16 vCPUs (AMD EPYC).", "Together these used 1.8 vCPU-hours."]}}